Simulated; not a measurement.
{"property": "core-level binding energies and their shifts (XPS)", "surface": "bare CoSi₂(111), ending in a Si–Co–Si trilayer", "species": "GaEt3 (triethylgallium), adsorbed whole. Its Ga is near enough to the surface's Co for a long or partial bond.", "structure_from": "r²SCAN+rVV10 in our DFT code relaxed it, after a search with a learned potential. It's the lowest structure found in which the adsorbate stays whole, but the search also met a lower product of a reaction. In that functional it lies at -0.87 eV from the clean slab and the free adsorbate.", "series": ["Core levels after adsorption of GaEt3 on bare silicides and aluminides, changing the compound"], "slab": "The slab was cut from the bulk crystal, with 3 Si–Co–Si trilayers. The lowest is held at the bulk's places. Here its cell has 54 Si, 27 Co, Ga, 6 C and 15 H in all, on 1.10 nm², which makes 0.91 of the added species per nm².", "definition": "A binding energy is the energy that takes one electron out of that atom's core shell, with the other electrons relaxed and the nuclei held, as in the main line of an X-ray photoelectron spectrum (XPS). It counts from the Fermi level. For a shift from a gas, the clean face's work function is added. A shift is this line less the other, so that a positive one is a higher binding energy. Its initial-state part is the change in the depth of the shell's Kohn–Sham level without a hole, and its final-state part is the rest, which is negative where the hole is better screened. Satellites, multiplets and vibrations are left out.", "method": "Plane-wave PAW DFT in VASP 6.6.1, in r²SCAN, RPBE and PBEsol, all on that one structure, with a cutoff of 450 eV, real-space projectors, Gaussian smearing of 0.15 eV, a shifted 3×3 mesh, and the Coulomb kernel cut off across the vacuum. The PAW files are Si_GW, Co, Ga_d, C and H. Each energy is the difference of two self-consistent total energies, with and without the hole (ΔSCF). The hole is spherical and has no spin, and the rest of the core is frozen. The runs have no spin. The electron goes to the Fermi level. Our own classical correction, for a charge and its mirror image with the calculated dipole, takes out the repulsion of the hole's periodic images. Charges are Bader's, from critic2, and count the hole's own. They're only a rough guide to a shift, since a hole makes its atom's basin swell, and the border between two atoms of one element moves easily. So a species' gain of Bader electrons overstates what the hole draws from the slab, most of all where its atom is bonded to the surface. A bond here is a distance within about 0.4 Å of the sum of two covalent radii.", "scale": "The calculation gives only differences, so each functional is made to match one measured line of each element, which no shift depends on: Ga 2p3/2 at 1116.4 eV from the Fermi level in gallium (as given by the X-Ray Data Booklet); C 1s at 290.84 eV in CH4 gas (as given by Wang and Chong, 2025); Co 2p3/2 at 778.06 eV from the Fermi level in CoTe₂ (as given by Shelke et al., 2025); Si 2p3/2 at 107.1 eV in SiH4 gas (our estimate from the 107.3 eV that Ozaki et al., 2016 give for Si 2p, which we take for the doublet's centre).", "known_errors": "Our lab check was on faces of metals, clean and with atoms or small molecules. r²SCAN missed 19 measured shifts of the substrate's own top atoms by 0.07 eV on average, or 20% of their mean size (RPBE by 0.06 eV and PBEsol by 0.06 eV), and by 0.1 at most, and had the right sign in 15 of the 15 of 0.2 eV or more. It missed 34 binding energies by 0.20 eV on average, or 0.05% (RPBE by 0.26 eV and PBEsol by 0.27 eV), and by 0.7 at most. In a change of those from one species or surface to another it missed by 0.29 eV, or 23% of the changes' mean size. That met our own marks. It had no case like this one, with such a species on this sort of substrate, so these values' errors may be larger. The scale of Ga and Co is set in a metallic crystal, and carries over to other materials less well. On such scales r²SCAN's binding energies of gases were off from measurements by -0.1 to +0.1 eV for Sn, -1.2 to -0.3 eV for Ti, -1.1 to -0.3 eV for Cr, +0.3 to +0.4 eV for Fe and +0.2 to +0.9 eV for Co (at most 0.3%), and no other element was tested. A distance between such a line and another element's has that error too, and shifts between like compounds should be surer. On the molecules by which we chose the PAW files, r²SCAN's shifts differed on average from those of all-electron PySCF, whose whole core relaxes, by 0.04 eV for Ga (2%; 4 molecules; 0.29 eV in the final-state part alone), 0.05 eV for C (1%; 10 molecules; 0.03 eV in the final-state part alone), 0.04 eV for Co (5%; 2 molecules; 0.17 eV in the final-state part alone) and 0.18 eV for Si (7%; 6 molecules; 0.11 eV in the final-state part alone). In tests on Al, Cu or Ru, a line moved by 0.02 eV on average and 0.07 at most with the holes twice as far apart, at the same coverage (6 holes, in PBEsol); by 0.01 eV on average and 0.02 at most with a finer k-mesh (6 holes, in PBEsol); by 0.04 eV on average and 0.14 at most with a cutoff of 600 eV and exact projectors (6 holes, in r²SCAN). At the top of a tall species the holes' distance moved one by 0.11 eV. No thicker slab of a metal was tested. No shift of a surface species from a free molecule was checked against measurements, and such a one also has the error of the face's vacuum level. The lines are for this coverage, and include the field of the species in the other cells. In three PBEsol tests outside metals, a quarter of the coverage moved a line by 0.14 to 0.37 eV, or 14 to 27% of the species' change to the vacuum level. A line also depends on its structure: bonds 0.02 Å shorter moved one molecule's Hf 4f by 0.22 eV.", "substrate": {"about": "Its own lines are of a hole in a supercell of 81 atoms of the bulk crystal, at the slab's calculated lattice. The scales' crystals have lattices of their own, so even a pure metal's line can differ a little from the one that sets its scale.", "binding_energy_eV": {"Co 2p3/2": {"r²SCAN": 778.54, "RPBE": 778.61, "PBEsol": 778.59}, "Si 2p3/2": {"r²SCAN": 99.39, "RPBE": 99.5, "PBEsol": 99.58}}, "clean_face's_work_function_eV": {"r²SCAN": 5.29, "RPBE": 5.06, "PBEsol": 5.2}, "work_function_with_the_species_in_r²SCAN_eV": 5.24}, "lines": [{"line": "Ga 2p3/2", "atom": "Ga1", "which_is": "Ga in GaEt3 (which has no bond to the surface), bonded to 3 C", "atoms_like_it_with_itself": 1, "bond_lengths_ang": {"C": [2.01, 2.01, 2.01]}, "height_over_the_clean_face's_outermost_heavy_atom_ang": 2.4, "doubt": "The hole draws much of an electron from the slab, although its species has no bond to the surface. That state may be weak in a spectrum, whose main line would then lie higher.", "binding_energy_eV": {"r²SCAN": 1115.05, "RPBE": 1115.1, "PBEsol": 1115.1}, "shifts": [{"from": "free GaEt3's Ga bonded to 3 C", "eV": {"r²SCAN": -2.43, "RPBE": -2.45, "PBEsol": -2.37}, "initial-state_part_in_r²SCAN_eV": 0.1, "final-state_part_in_r²SCAN_eV": -2.53}], "in_r²SCAN": {"bader_charge_without_and_with_the_hole_e": [1.08, 1.17], "species'_gain_of_bader_electrons_with_the_hole": 0.67, "correction_for_the_hole's_images_already_included_eV": -0.04}}, {"line": "C 1s", "atom": "C2", "which_is": "C in GaEt3 (which has no bond to the surface), bonded to 2 H, C and Ga", "atoms_like_it_with_itself": 3, "bond_lengths_ang": {"H": [1.09, 1.1], "C": [1.52], "Ga": [2.01]}, "height_over_the_clean_face's_outermost_heavy_atom_ang": 2.9, "doubt": "The hole draws much of an electron from the slab, although its species has no bond to the surface. That state may be weak in a spectrum, whose main line would then lie higher.", "binding_energy_eV": {"r²SCAN": 282.19, "RPBE": 282.34, "PBEsol": 282.45}, "shifts": [{"from": "free GaEt3's C bonded to 2 H, C and Ga", "eV": {"r²SCAN": -2.01, "RPBE": -2.05, "PBEsol": -1.96}, "initial-state_part_in_r²SCAN_eV": 0.2, "final-state_part_in_r²SCAN_eV": -2.21}], "in_r²SCAN": {"bader_charge_without_and_with_the_hole_e": [-0.31, -1.15], "species'_gain_of_bader_electrons_with_the_hole": 0.43, "correction_for_the_hole's_images_already_included_eV": -0.08}}, {"line": "C 1s", "atom": "C3", "which_is": "C in GaEt3 (which has no bond to the surface), bonded to 3 H and C", "atoms_like_it_with_itself": 3, "bond_lengths_ang": {"H": [1.09, 1.1, 1.1], "C": [1.52]}, "height_over_the_clean_face's_outermost_heavy_atom_ang": 3.4, "binding_energy_eV": {"r²SCAN": 283.38, "RPBE": 283.52, "PBEsol": 283.52}, "shifts": [{"from": "free GaEt3's C bonded to 3 H and C", "eV": {"r²SCAN": -1.65, "RPBE": -1.69, "PBEsol": -1.62}, "initial-state_part_in_r²SCAN_eV": 0.17, "final-state_part_in_r²SCAN_eV": -1.82}], "in_r²SCAN": {"bader_charge_without_and_with_the_hole_e": [0.06, -1.07], "species'_gain_of_bader_electrons_with_the_hole": 0.38, "correction_for_the_hole's_images_already_included_eV": -0.14}}], "agreement_of_the_functionals": {"shifts_whose_sign_they_agree_on": 3, "shifts_whose_sign_they_disagree_on": 0, "their_mean_span": "0.08 eV, or 4% of the shifts' mean size"}, "structure": {"about": "In Å, with z along the outward normal. The atoms with lines are numbered, and the rest of the species and the slab's nearest atoms follow.", "cell_ang": [[11.259, 0.0, 0.0], [-5.629, 9.75, 0.0], [0.0, 0.0, 22.0]], "atoms": ["Ga1 0.00 0.00 0.00", "C2 1.51 1.24 0.48", "C3 1.08 2.60 1.01", "C 1.72 -2.23 1.00", "C 0.32 -1.93 0.48", "H 1.83 -3.29 1.27", "H 2.49 -2.01 0.26", "H 1.95 -1.65 1.90", "H -0.43 -2.14 1.25", "H 0.07 -2.58 -0.36", "H 0.46 2.51 1.90", "H 1.93 3.23 1.27", "H 0.49 3.16 0.27", "H 2.20 1.35 -0.37", "H 2.07 0.70 1.25", "C -2.79 -0.37 1.01", "C -1.83 0.69 0.48", "H -2.98 -1.16 0.27", "H -2.40 -0.86 1.90", "H -3.76 0.06 1.27", "H -1.64 1.45 1.25", "H -2.27 1.23 -0.36", "Si 3.74 2.17 -2.44", "Si -3.76 2.17 -2.43", "Si -0.01 -4.33 -2.44", "Si -0.01 2.16 -2.42", "Si 1.86 -1.08 -2.42", "Si -1.88 -1.08 -2.42", "Co -0.01 0.00 -3.05", "Co 1.87 -3.25 -3.10", "Co 1.87 3.25 -3.10", "Co -3.76 0.00 -3.09", "Co -1.88 3.25 -3.08", "Co 3.74 0.00 -3.08", "Co -1.88 -3.24 -3.08", "Si 1.87 1.08 -3.87", "Si -1.88 1.08 -3.87", "Si 0.00 -2.16 -3.87"]}, "run_times": ["the ground state of a slab in VASP, in PBEsol and then RPBE and then r²SCAN (103 atoms): 1,466 s on 16 vCPUs (Intel Xeon).", "a core hole of a slab in VASP, in PBEsol and then RPBE and then r²SCAN, 3 runs (103 atoms): 1,430 to 2,647 s each on 16 vCPUs (AMD EPYC, Intel Xeon)."]}